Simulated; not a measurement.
{"formula": "Zn3BeS4", "space_group": "I-42m", "property": "quasiparticle band gap", "method": {"name": "G₀W₀ from r²SCAN, without phonons or spin–orbit coupling, but for the values that name the coupling", "program": "dft", "known_error": "In our tests on 44 semiconductors without heavy atoms, none an oxide, G₀W₀ from r²SCAN missed the measured band gap by 0.15 eV on average, and was more often too wide."}, "notes": ["For the gap with spin–orbit coupling, each band edge is moved as the coupling moves it in r²SCAN.", "Excitons absorb light below this gap: by some tens of meV in a covalent semiconductor, by up to several tenths of an eV in an oxide, and by 1 to 4 eV where molecular ions or separate groups, such as NO₂⁻ or VO₄³⁻, hold them.", "The DFT code gives the quasiparticle levels, and our own scripts extrapolate them in plane waves and k-points and interpolate them onto a denser mesh of k-points."], "structure": {"cell": {"a": 5.262, "c": 10.485}, "sites": [["Zn", "2a", 0, 0, 0], ["Zn", "4d", 0, 0.5, 0.25], ["Be", "2b", 0, 0, 0.5], ["S", "8i", 0.2329, 0.2329, 0.382]], "relaxed_in": "r²SCAN", "starting_structure": "a calculated one from the Alexandria database"}, "values": {"band_gap_eV": 4.42, "gap_type": "direct", "valence_top_at": "Γ", "conduction_bottom_at": "Γ", "least_direct_gap_eV": 4.42, "numerical_error_eV": 0.07, "quasiparticle_weight_at_valence_top": 0.79, "quasiparticle_weight_at_conduction_bottom": 0.81, "gap_between_the_same_states_in_r²SCAN_eV": 3.37, "gap_between_the_same_states_with_bare_exchange_eV": 10.8, "band_gap_with_spin_orbit_eV": 4.4, "least_direct_gap_with_spin_orbit_eV": 4.4}, "ground_state": {"method": "r²SCAN", "program": "dft", "energy_above_hull_meV_per_atom": 12, "band_gap_eV": 3.37, "magnetic_order": "none"}, "notes_on_the_results": {"notes": ["On 32 k-points, with the screening and the empty bands cut off at 100 eV, G₀W₀'s gap is an unconverged 4.33 eV. Extrapolating the mesh, from 16 and 32 points, changes that by +0.05 eV. Extrapolating the basis, by runs with harder PAW files and cutoffs of up to 260 eV on a coarser mesh, and by a remainder that is fitted to higher cutoffs in small cells, changes it by +0.04 eV. The numerical error is about ±0.07 eV, mostly from the basis."]}, "run_times": {"this_property": ["G₀W₀@r²SCAN quasiparticle energies with their ground state, 6 runs (8 atoms): from 11 s (2×2×2 k-mesh, 361 bands, 100 eV screening cutoff) to 80 s (2×2×2 k-mesh, 1,426 bands, 260 eV screening cutoff) on 4 vCPUs (AMD EPYC), summing to 3.2 min.", "r²SCAN single point with band energies (8 atoms, 75 k-points, bands at 6 k-points): 6 s on 4 vCPUs (AMD EPYC).", "r²SCAN+SOC single point with band energies (8 atoms, 75 k-points, with a search for the band edges over many further k-points): 15 s on 16 vCPUs (AMD EPYC).", "Together these used 17 vCPU-minutes."]}}